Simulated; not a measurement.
{"formula": "CoIn3", "space_group": "P4_2/mnm", "property": "surface energy and work function", "of": {"face": "(1 1 1)", "terminations": ["In, with 2 In at 0.20 Å beneath it as cut", "2 In, with Co at 0.25 Å beneath it as cut"]}, "method": {"name": "r²SCAN on a slab", "program": "dft", "known_error": "In our r²SCAN tests, work functions were 0.2 eV too low on average and up to 0.7 (37 faces of 16 crystals), and five elements' mean surface energies within 21% of measurement; compounds' are untested."}, "notes": ["The slab has no spin, so any moment that Co would take up at the face is left out.", "The surface stress is rough: in our test on one face of a metal, it went from 0.8 to 1.9 N/m with the mesh and the thickness.", "The cut breaks 15.8 In–In (2.97 to 3.16 Å), 10.9 Co–In (2.58 to 2.70 Å) and 1.2 Co–Co (2.94 Å) bonds per nm², for the two new faces together.", "The slab's two sides differ, so its energy and stress are their means, and any pair of numbers is in the order of the terminations.", "The slab is bare and stoichiometric. A learned potential (PET-OMat) chose its cut and starting positions, from which r²SCAN relaxed it, with its middle held. A reconstruction may have been missed, and no other thickness was tried."], "caution": "The crystal's structure or ground state is in some doubt; see the notes after the results.", "structure": {"cell": {"a": 6.809, "c": 7.073}, "sites": [["Co", "4f", 0.1528, 0.1528, 0], ["In", "4c", 0, 0.5, 0], ["In", "8j", 0.3459, 0.3459, 0.258]], "relaxed_in": "r²SCAN", "starting_structure": "a measured one from the Crystallography Open Database", "slab": {"atoms": 48, "thickness_A": 11.9, "surface_cell": {"a": 9.63, "b": 9.82, "gamma": 60.6}}}, "values": {"mean_surface_energy_J_per_m2": 0.81, "work_function_eV": [4.3, 4.26], "mean_tensile_surface_stress_averaged_over_directions_N_per_m": 1.8, "outer_atoms_move_out_from_slab_middle_A": [{"In": 0.2}, {"In": -0.11}]}, "ground_state": {"method": "r²SCAN", "program": "dft", "energy_above_hull_meV_per_atom": 0, "magnetic_order": "none"}, "notes_on_the_results": {"notes": ["Another cut of this face gives 0.83 J/m².", "The remaining notes are on the crystal's structure and ground state.", "Learned potentials relaxed some other structures of this formula and put them higher, and DFT didn't calculate them, so one may still be lower."]}, "run_times": {"this_property": ["The learned potential PET-OMat, first guess at the structure, which DFT may not use (16 atoms): 5 s on 4 vCPUs (AMD EPYC).", "The learned potential PET-OMat, screening and relaxations of candidate slabs, 3 runs (at most 112 atoms): from 69 s (1 face) to 3.8 min (13 faces) on 16 vCPUs, summing to 6.4 min.", "r²SCAN relaxation in a fixed cell, 5 runs (cell with vacuum): from 5.2 min (32 atoms, 36 k-points, 4 steps) to 26 min (64 atoms, 18 k-points, 7 steps) on 16 vCPUs (AMD EPYC), summing to 68 min.", "r²SCAN single point, 9 runs: from 14 s (16 atoms, 640 k-points) to 5.8 min (64 atoms, 32 k-points, cell with vacuum) on 16 vCPUs, summing to 21 min.", "Together these used 25 vCPU-hours.", "These runs were for 5 cuts of its faces together."]}}